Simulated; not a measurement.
{"formula": "BaYAuSe3", "space_group": "Cmcm", "property": "Seebeck coefficient against doping and temperature", "of": {"carriers": "electrons"}, "method": {"name": "Boltzmann equation at a constant relaxation time, on r²SCAN's bands with spin–orbit coupling and without rVV10", "program": "The DFT code and BoltzTraP2 26.3.1", "known_error": "In our only tests with gaps over 1 eV in r²SCAN, on three oxides and TiCoSb, whose gaps reach 2.2 eV, it fell short of all 14 measured coefficients, typically by a third. Our checks add no k-points between the lines that a note describes, so a value can occasionally be off by several times what they show, above all where many bands cross near an edge, as in a supercell."}, "notes": ["Each mass is that of one parabolic band with as many electrons and the same conductivity or Seebeck coefficient.", "The values without an axis are for grains of all orientations side by side.", "While one sign of carrier conducts, the coefficient depends on how the relaxation time changes with energy, and not on its length. The second set of values has scattering in proportion to the density of states, which in doped crystals missed measurements by more, nearly always falling short, and sometimes had the wrong sign.", "The highest power factor is sought among the dopings of 10¹⁷ to 10²¹ per cm³ that give the coefficient the carriers' own sign, and leave the Fermi level within 0.5 eV of the gap.", "Doping only moves the Fermi level in the static crystal's bands, which is crude at 10²¹ per cm³. Phonon drag and polarons are left out, and whether the crystal can be so doped or so heated isn't calculated.", "The remaining notes are on the crystal's structure and ground state.", "The gap in r²SCAN+rVV10 is typically 20 to 30% too narrow, by our tests."], "values": {"net_doping_per_cm3": [1e+18, 1e+19, 1e+20, 1e+21], "seebeck_coefficient_microvolt_per_K": {"300 K": [-512, -316, -140, -37], "600 K": [-607, -409, -219, -69], "900 K": [-659, -461, -267, -97]}, "seebeck_coefficient_with_scattering_by_density_of_states_microvolt_per_K": {"300 K": [-467, -272, -100, -16], "600 K": [-555, -358, -171, -39], "900 K": [-606, -409, -217, -60]}, "seebeck_coefficient_by_axis_microvolt_per_K": {"a": {"300 K": [-514, -318, -141, -40], "600 K": [-609, -412, -222, -76], "900 K": [-664, -466, -272, -104]}, "b": {"300 K": [-536, -340, -158, -22], "600 K": [-620, -422, -226, -46], "900 K": [-656, -458, -259, -66]}, "c": {"300 K": [-490, -294, -118, -39], "600 K": [-582, -385, -198, -67], "900 K": [-640, -443, -251, -93]}}, "conductivity_over_relaxation_time_1e18_per_ohm_m_s": {"300 K": [0.032, 0.32, 3.2, 31], "600 K": [0.032, 0.32, 3.2, 30], "900 K": [0.031, 0.31, 3.1, 29]}, "conductivity_over_relaxation_time_by_axis_1e18_per_ohm_m_s": {"a": {"300 K": [0.062, 0.62, 6.3, 63], "600 K": [0.063, 0.63, 6.3, 63], "900 K": [0.063, 0.63, 6.3, 61]}, "b": {"300 K": [0.014, 0.14, 1.6, 17], "600 K": [0.017, 0.17, 1.7, 15], "900 K": [0.017, 0.17, 1.7, 14]}, "c": {"300 K": [0.02, 0.19, 1.7, 13], "600 K": [0.016, 0.16, 1.5, 12], "900 K": [0.014, 0.14, 1.4, 12]}}, "undoped_seebeck_coefficient_microvolt_per_K": {"900 K": -38}, "undoped_seebeck_coefficient_with_scattering_by_density_of_states_microvolt_per_K": {"900 K": 178}, "undoped_seebeck_coefficient_by_axis_microvolt_per_K": {"a": {"900 K": -159}, "b": {"900 K": -194}, "c": {"900 K": 373}}, "undoped_conductivity_over_relaxation_time_1e18_per_ohm_m_s": {"900 K": 0.00058}, "undoped_conductivity_over_relaxation_time_by_axis_1e18_per_ohm_m_s": {"a": {"900 K": 0.0011}, "b": {"900 K": 0.00027}, "c": {"900 K": 0.00041}}, "undoped_carriers_of_each_sign_per_cm3": {"900 K": 9400000000000000.0}, "fermi_level_above_the_conduction_band_bottom_eV": {"300 K": [-0.09, -0.03, 0.06, 0.29], "600 K": [-0.23, -0.11, 0.02, 0.28], "900 K": [-0.4, -0.22, -0.03, 0.27]}, "conductivity_mass_in_electron_masses": {"300 K": [0.89, 0.89, 0.88, 0.91], "600 K": [0.88, 0.88, 0.88, 0.94], "900 K": [0.9, 0.9, 0.9, 0.98]}, "seebeck_mass_in_electron_masses": {"300 K": [1.2, 1.2, 1.2, 1.2], "600 K": [1.2, 1.2, 1.2, 1.2], "900 K": [1.2, 1.2, 1.2, 1.2]}, "highest_power_factor_over_relaxation_time_1e10_W_per_m_K2_s": {"300 K": 6.4, "600 K": 18, "900 K": 31}, "doping_at_that_power_factor_per_cm3": {"300 K": 2e+20, "600 K": 3e+20, "900 K": 5e+20}, "seebeck_coefficient_at_that_power_factor_microvolt_per_K": {"300 K": -106, "600 K": -133, "900 K": -148}, "gap_of_these_bands_eV": 1.48}, "structure": {"cell": {"a": 4.213, "b": 14.101, "c": 10.664}, "sites": [["Ba", "4c", 0, 0.2481, 0.25], ["Y", "4a", 0, 0, 0], ["Au", "4c", 0, 0.5368, 0.25], ["Se", "4c", 0, 0.9213, 0.25], ["Se", "8f", 0, 0.3615, 0.5485]], "relaxed_in": "r²SCAN+rVV10", "starting_structure": "a calculated one from the Alexandria database"}, "ground_state": {"method": "r²SCAN+rVV10", "program": "dft", "energy_above_hull_meV_per_atom": 16, "magnetic_order": "none"}, "notes_on_the_results": {"notes": ["The bands have a gap of 1.48 eV, against a gap of 1.53 eV without spin–orbit coupling.", "Within 0.3 eV of their bottom, the conduction bands have minima at the zone-boundary point k = (0, 1, 0) (one valley), at the zone-boundary point k = (0, 1, 0.5) (one valley, 0.11 eV higher), at Γ (one valley, 0.24 eV higher) and at Γ (one valley, 0.27 eV higher). Here k is in the reciprocal axes of the conventional cell. Valleys with a barrier of under 15 meV between them count as one. Where two bands cross, the interpolation can make the crossing look like a valley.", "The sums count the calculated bands' states within 1.2 eV of the band edges, with BoltzTraP2's limit on the Fermi function's argument (fd._FD_XMAX) set to 60. For the second set, our script finds the mean squared velocity at each energy in bins of 0.005 meV, on up to eight randomly shifted k-meshes.", "BoltzTraP2 interpolated the bands from 405 k-points that symmetry leaves distinct, and misses further points near the edges by about 1 meV. The crystal's lattice planes lie up to 10.7 Å apart, so each k-point near a band edge was put on a line of 12 across the zone, at right angles to those planes. As a check, the sums were repeated with lines of half as many, and with a Fourier series that is smoother from one line to the next, each time with other random shifts. That changes the given tables of Seebeck coefficients and conductivities by 4% or less, with a coefficient's size taken as at least 86 μV/K and at most 500.", "The undoped values hang on the gap, and the coefficient above all on the assumption that electrons and holes have the same relaxation time. At 900 K the two sets disagree even in its sign, so the bands alone don't settle it. At 900 K they hold only for a perfect crystal, since a real one's defects can outnumber so few carriers. At 300 and 600 K so few carriers cross the gap that they aren't given."]}, "run_times": {"this_property": ["r²SCAN single point, 2 runs (12 atoms): 13 s (48 k-points) and 21 s (144 k-points) on 4 vCPUs (AMD EPYC).", "r²SCAN single point with band energies, 2 runs (12 atoms, 48 k-points): 18 s (bands at 16 k-points) and 26 s (bands at 52 k-points) on 4 vCPUs (AMD EPYC).", "r²SCAN+SOC single point with band energies, 3 runs (12 atoms, 48 k-points): from 26 s (bands at 34 k-points) to 64 s (bands at 109 k-points) on 16 vCPUs, summing to 2.1 min.", "r²SCAN+SOC single point with band energies (12 atoms, 48 k-points, bands at 215 k-points): 2.3 min on 16 vCPUs (Intel Xeon).", "BoltzTraP2, band interpolation and Boltzmann transport, 3 runs (12 atoms, 11 bands): from 9 s to 13 s (both of those: 405 irreducible k-points) on 4 vCPUs, summing to 32 s.", "BoltzTraP2, band interpolation and search for valleys (12 atoms, 11 bands, 196 irreducible k-points): 3 s on 4 vCPUs (Intel Xeon).", "Together these used 79 vCPU-minutes."]}}